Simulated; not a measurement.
{"formula": "Mg2P2O7", "space_group": "C2/m", "property": "point defect", "of": {"defect": "N on O's site", "site": ["O", "2c", 0, 0, 0.5]}, "method": {"name": "HSE06 supercell at one k-point, with the atoms held where r²SCAN left them after a search in PBEsol, and corrected for its size", "program": "VASP 6.6.1, with our DFT code for the band gap and the permittivities, and pydefect 0.10.1 for the correction", "known_error": "Only two deep acceptors' levels were checked, which were 0.06 and 0.13 eV deeper than measured."}, "notes": ["Only the nearest neighbours are listed, so longer bonds may be left out.", "The remaining notes are on the crystal's structure and ground state.", "The gap in r²SCAN is typically 20 to 30% too narrow, by our tests."], "caution": "Some of these results are doubtful; see the notes after them.", "structure": {"cell": {"a": 6.462, "b": 8.288, "c": 4.507, "beta": 103.66}, "sites": [["Mg", "4g", 0, 0.3121, 0], ["P", "4i", 0.2198, 0, 0.4065], ["O", "2c", 0, 0, 0.5], ["O", "4i", 0.3811, 0, 0.7131], ["O", "8j", 0.2264, 0.1524, 0.2203]], "relaxed_in": "r²SCAN", "starting_structure": "a calculated one from the Materials Project"}, "values": {"host_band_gap_eV": 7.5, "stable_charges": null, "transition_levels": [{"charges": "+1/0", "above_valence_band_eV": null, "below_conduction_band_eV": null}, {"charges": "0/-1", "above_valence_band_eV": 2.38, "below_conduction_band_eV": 5.12}]}, "ground_state": {"method": "r²SCAN", "program": "our DFT code", "energy_above_hull_meV_per_atom": 0, "magnetic_order": "none"}, "notes_on_the_results": {"notes": ["Charges from +1 to −1 were calculated, in a supercell of 88 atoms whose images lie 9.8 Å apart. There, at one mean-value k-point, away from Γ, VASP relaxed ten defect structures with PBEsol, and then, with r²SCAN, the best at each charge that the defect held. A relaxation stops, often at its first step in the second functional, once it is predicted to gain under 4 meV more in the first or 8 meV in the second, and that gain is counted. One that runs out of steps may have up to 50 meV left. The size correction (after Kumagai and Oba) uses a static permittivity of 6.1 to 11.6 by axis. Of three sites it is on the one that is lowest at a charge of −1, by 1.22 and 1.43 eV in PBEsol. Its other charges were started only there, and on another site its levels may differ.", "VASP then ran HSE06 on three of the defect's structures and on the perfect cell, with the atoms held. Those are the states that were stable in r²SCAN or might become so, and the hybrid hasn't tested any other charge. The valence-band top is the perfect cell's highest level, moved by r²SCAN's step from its k-point to the true top, and the gap of 7.5 eV is HSE06's by our DFT code.", "The study in r²SCAN has these doubts. At a charge of +1, but for the move of the valence-band top to HSE06's, holes are bound hardly more deeply than in the perfect crystal, if at all, and may lie on the host. So that charge isn't counted. Whether a charge more positive than 0 is stable isn't known, since that turns on an energy that this method can't give. The hybrid ran only on its structures, so a level beside a charge of +1 isn't settled here either.", "As the Fermi level rises through the gap, the defect's charge seems to go from +1 to 0, then −1. (+1/0) isn't settled, and came out 0.25 eV above the valence-band top and 7.25 eV below the conduction-band bottom. (0/−1) lies 2.38 eV above the valence-band top and 5.12 eV below the conduction-band bottom.", "Counting from the valence-band top, the study from r²SCAN's energies, in the same gap, has (+1/0) at 0.43 eV; (0/−1) at 2.53 eV. Not all of that study's levels are settled.", "At a charge of −1, it has 2 P at 1.54 Å, where O had 2 P at 1.57 Å. At a charge of 0, with one unpaired electron and 64% of the atoms' spin on one N, it has 2 P at 1.60 Å, where O had 2 P at 1.57 Å. At a charge of +1, it has 2 P at 1.63 Å, where O had 2 P at 1.57 Å.", "At a charge of +1, HSE06 leaves a force of 0.9 eV/Å, net of any in the perfect cell, on an atom, so that state might gain up to some tenths of an eV by relaxing.", "HSE06 often makes so wide a gap too narrow, by a few tenths of an eV or, in the widest, by over 2 eV, so levels may lie further from one edge or both than is given, and one just inside the true gap may be missed.", "Another form of this crystal is 4 meV per atom lower, so this one may be unstable to a distortion that this supercell can't hold."]}, "run_times": {"this_property": ["Our DFT code, r²SCAN single point (11 atoms, 80 k-points): 5 s on 4 vCPUs (AMD EPYC).", "Our DFT code, HSE06 single point with band energies (11 atoms, 48 k-points, bands at 2 k-points): 16 s on 16 vCPUs (AMD EPYC).", "Our DFT code, r²SCAN single point with band energies (11 atoms, 192 k-points, bands at 4 k-points): 6 s on 4 vCPUs (AMD EPYC).", "Our DFT code, r²SCAN DFPT Γ-point phonons, permittivity and Born charges with their ground state (11 atoms, 80 k-points, further k-points of its own for the field's response): 13 s on 16 vCPUs (AMD EPYC).", "pydefect, finite-size charge corrections, 11 runs: 2 to 4 s each on 4 vCPUs, summing to 31 s.", "Its runs, timed or not, include those on the perfect crystal, and the semilocal search for the defect's structures."]}}